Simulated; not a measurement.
{"formula": "Ti5NiSn2", "space_group": "Pm", "property": "relaxed structure and formation energy", "method": {"name": "r²SCAN", "program": "dft", "known_error": "On magnetic metals in our tests, it missed measured formation enthalpies by 0.08 eV per atom and volumes by 2% on average. Its competing phases and elements may have used any of our builds. Put on one zero, their energies agreed within 0.13 meV per atom in nine of ten, but about one magnetic run in fifty ended in another state."}, "notes": ["A learned potential took the relaxation's first steps, and DFT finished it. No distortion of lower symmetry was looked for, except any that an order of spins or orbitals brings, so the crystal may be unstable against one.", "The values with spin–orbit coupling rest on a further run, with no atom moved and the spins started along c. All the others leave it out.", "The hull is built from a list of measured and predicted phases of these elements, in the same method. Most of those were relaxed by a learned potential and then loosely by DFT, which in a few left the potential's cell as it was.", "In our tests the cohesive energies of 22 transition metals missed by 0.4 eV per atom on average, and a compound carries its elements' errors in proportion.", "The states at the Fermi level are averaged over about 0.1 eV.", "A label such as Ti1 counts that element's sites, in the structure's order.", "The formation energy is relative to ω-Ti (lower in r²SCAN than its usual form), ferromagnetic fcc Ni and grey Sn.", "Our list of phases has no other structure of this formula, so none was compared.", "r²SCAN puts grey tin, the reference for Sn, about 0.1 eV per atom too far below white tin, the metal (against the real difference in Mehl et al., arXiv:2010.07168). So a metal's formation energy can be about 0.1 eV too high for each Sn atom, as our fit to measured intermetallics also finds, with a wide scatter. That changes its energy above the hull only where elemental Sn is a competing phase.", "r²SCAN can give a metal moments that are too large, or that the real one lacks, and can choose the wrong order."], "caution": "Some of these results are doubtful; see the notes after them.", "values": {"formation_energy_eV_per_atom": -0.312, "energy_above_hull_meV_per_atom": 96, "cohesive_energy_eV_per_atom": 4.64, "band_gap_eV": 0.0, "states_at_fermi_level_per_eV_per_atom": 0.49, "unenhanced_sommerfeld_coefficient_mJ_per_K2_per_mol_of_atoms": 1.16, "density_g_per_cm3": 6.46, "volume_Å3_per_atom": 17.2, "magnetic_order": "antiferromagnetic", "kind_of_order_is_decided_in_this_method": true, "net_moment_μB_per_formula_unit": 0.0, "formation_energy_with_spin_orbit_eV_per_atom": -0.312, "band_gap_with_spin_orbit_eV": 0.0, "states_at_fermi_level_with_spin_orbit_per_eV_per_atom": 0.49, "dimensions_of_bonding": 3, "is_polar": true, "nearest_neighbours_Å": {"Ti–Ni": 2.63, "Ti–Ti": 2.66, "Ni–Sn": 2.69}, "neighbours": {"Ti1 and Ti5": "6 Ti at 2.70 to 3.20 Å, 4 Sn at 2.83 to 2.86 Å and 2 Ni at 2.92 to 3.18 Å [anticuboctahedron]", "Ti2": "8 Ti at 2.66 to 3.41 Å, 2 Ni at 2.76 Å and 4 Sn (2 at 2.98, 1 at 2.99 and 1 at 3.14 Å)", "Ti3": "8 Ti at 2.66 to 3.13 Å and 4 Sn (1 at 2.82, 2 at 2.86 and 1 at 3.03 Å) [anticuboctahedron]", "Ti4": "2 Ni at 2.63 and 3.04 Å, 8 Ti (5 at 2.70 to 2.83 and 3 at 3.20 to 3.41 Å) and 4 Sn (1 at 3.06, 2 at 3.09 and 1 at 3.11 Å)", "Ni": "8 Ti at 2.63 to 3.18 Å and 4 Sn (1 at 2.69, 2 at 2.82 and 1 at 3.17 Å) [anticuboctahedron]", "Sn1": "2 Ni at 2.82 Å and 10 Ti at 2.82 to 3.14 Å [anticuboctahedron]", "Sn2": "2 Ni at 2.69 and 3.17 Å and 10 Ti at 2.84 to 3.11 Å [anticuboctahedron]"}, "lowest_mixture_of_other_formulas": [{"formula": "Ti3Sn", "space_group": "Pm-3n", "share_of_atoms": 0.667, "formation_energy_eV_per_atom": -0.344, "structure_is_by_analogy": true}, {"formula": "TiNiSn", "space_group": "F-43m", "share_of_atoms": 0.25, "formation_energy_eV_per_atom": -0.581, "structure_is_from": "the Materials Project"}, {"formula": "TiNi", "space_group": "Cmcm", "share_of_atoms": 0.083, "formation_energy_eV_per_atom": -0.4, "structure_is_from": "the Materials Project"}], "energy_above_that_mixture_meV_per_atom": 96}, "structure": {"cell": {"a": 5.672, "b": 4.618, "c": 5.86, "beta": 116.26}, "sites": [["Ti", "1a", 0, 0, 0], ["Ti", "1a", 0.0374, 0, 0.4831], ["Ti", "1a", 0.5182, 0, 0.5109], ["Ti", "1b", 0.2994, 0.5, 0.2313], ["Ti", "1b", 0.3665, 0.5, 0.7166], ["Ni", "1b", 0.8265, 0.5, 0.2117], ["Sn", "1a", 0.5146, 0, 0.0272], ["Sn", "1b", 0.8485, 0.5, 0.6801]], "relaxed_in": "r²SCAN", "before_relaxation": {"source": "a calculated one from the Open Quantum Materials Database", "space_group": "Amm2", "cell": {"a": 4.685, "b": 5.761, "c": 10.125}, "sites": [["Ti", "2a", 0, 0, 0], ["Ti", "4d", 0, 0.2417, 0.2438], ["Ti", "4e", 0.5, 0.233, 0.082], ["Ni", "2b", 0.5, 0, 0.3279], ["Sn", "2a", 0, 0, 0.4936], ["Sn", "2b", 0.5, 0, 0.8299]]}}, "notes_on_the_results": {"notes": ["The crystal's relaxation began in space group Amm2 with 8 atoms in the primitive cell, and didn't keep that symmetry.", "Against the structure on which the magnetic orders were first compared, the lowest one's relaxation strains the crystal by up to 4.4% and shifts atoms by up to 0.29 Å."]}, "run_times": {"relaxation_and_ground_state": ["The learned potential PET-OMat, first guess at the structure, which DFT may not use (8 atoms): 10 s on 4 vCPUs (AMD EPYC).", "r²SCAN single point, 15 runs (8 atoms): from 21 s (252 k-points, light settings) to 99 s (252 k-points, spin-polarised, light settings) on 4 vCPUs (Intel Xeon), summing to 12 min.", "r²SCAN single point, 20 runs (spin-polarised): from 11 s to 38 s (both of those: 16 atoms, 120 k-points, light settings) on 16 vCPUs, summing to 7.5 min.", "r²SCAN relaxation, 3 runs (spin-polarised): from 15 s (8 atoms, 256 k-points, 6 steps) to 2.0 min (16 atoms, 144 k-points, 11 steps) on 16 vCPUs, summing to 2.6 min.", "r²SCAN single point (16 atoms, 128 k-points, spin-polarised, light settings): 65 s on 16 vCPUs (AMD EPYC).", "r²SCAN single point with band energies (16 atoms, 384 k-points, bands at 241 k-points, spin-polarised): 75 s on 16 vCPUs (AMD EPYC).", "r²SCAN single point with density of states (16 atoms, 80 k-points, 640-point k-mesh for the density of states, spin-polarised): 43 s on 16 vCPUs (AMD EPYC).", "r²SCAN+SOC single point with density of states (16 atoms, 80 k-points, 640-point k-mesh for the density of states): 85 s on 16 vCPUs (AMD EPYC).", "Together these used 4.7 vCPU-hours."]}}